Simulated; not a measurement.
{"formula": "Ba3AlN3", "space_group": "P6_3/m", "property": "relaxed structure and formation energy", "method": {"name": "r²SCAN", "program": "dft", "known_error": "On compounds other than oxides and halides in our tests, it missed measured formation enthalpies by 0.06 eV per atom and volumes by 1.6% on average. Its competing phases and elements may have used one too. Put on one zero, their energies agreed within 0.13 meV per atom in nine of ten, but about one magnetic run in fifty ended in another state."}, "notes": ["A learned potential took the relaxation's first steps, and DFT finished it. No distortion of lower symmetry was looked for, except any that an order of spins or orbitals brings, so the crystal may be unstable against one.", "The hull is built from a list of measured and predicted phases of these elements, in the same method. Most of those were relaxed by a learned potential and then loosely by DFT, which in a few left the potential's cell as it was.", "The formation energy is relative to bcc Ba, fcc Al and N₂ molecules.", "The relaxed crystal is itself among the listed phases, one from the Materials Project."], "caution": "Some of these results are doubtful; see the notes after them.", "values": {"formation_energy_eV_per_atom": -0.868, "energy_above_hull_meV_per_atom": 79, "cohesive_energy_eV_per_atom": 4.31, "band_gap_eV": 0.56, "gap_is_direct": false, "least_direct_gap_eV": 0.65, "density_g_per_cm3": 4.92, "volume_Å3_per_atom": 23.19, "magnetic_order": "none", "dimensions_of_bonding": 3, "is_polar": false, "nearest_neighbours_Å": {"Al–N": 1.84, "Ba–N": 2.67}, "neighbours": {"Ba": "5 N (4 at 2.67 to 2.86 and 1 at 3.22 Å) and 1 Al at 3.14 Å", "Al": "3 N at 1.84 Å [AlN₃ trigonal plane]", "N": "1 Al at 1.84 Å and 5 Ba (4 at 2.67 to 2.86 and 1 at 3.22 Å)"}, "shortest_distances_of_other_pairs_Å": {"Ba–Ba": 3.92}, "lowest_mixture_of_other_formulas": [{"formula": "Ba3Al2N4", "space_group": "Pnna", "share_of_atoms": 0.643, "formation_energy_eV_per_atom": -1.123, "structure_is_from": "the Materials Project"}, {"formula": "Ba12N7", "space_group": "P2/m", "share_of_atoms": 0.319, "formation_energy_eV_per_atom": -0.624, "structure_is_from": "our own calculations"}, {"formula": "BaN2", "space_group": "C2/c", "share_of_atoms": 0.038, "formation_energy_eV_per_atom": -0.68, "structure_is_from": "the Materials Project"}], "energy_above_that_mixture_meV_per_atom": 79}, "structure": {"cell": {"a": 8.16, "c": 5.632}, "sites": [["Ba", "6h", 0.3623, 0.0647, 0.25], ["Al", "2c", "1/3", "2/3", 0.25], ["N", "6h", 0.1211, 0.6915, 0.25]], "relaxed_in": "r²SCAN", "before_relaxation": {"source": "a calculated one from the Materials Project", "space_group": "P6_3/m", "cell": {"a": 8.385, "c": 5.61}, "sites": [["Ba", "6h", 0.3633, 0.0577, 0.25], ["Al", "2c", "1/3", "2/3", 0.25], ["N", "6h", 0.1246, 0.6903, 0.25]]}}, "notes_on_the_results": {"notes": ["With a gap as narrow as this crystal's, r²SCAN can put the wrong valley lowest, as it does in Ge.", "Through its 5 N, Ba shares edges with 6 Ba and 1 Al, and corners with 8 Ba (Ba–N–Ba 85 to 169°) and 3 Al. Through its 3 N, Al shares edges with 3 Ba, and corners with 9 Ba.", "Another structure of this formula, one built by analogy with a form of Ca₃AlN₃, in space group P2_1/c, lies 22 meV per atom below the crystal. That structure has a formation energy of −0.890 eV per atom and 19.7 Å³ per atom, and is listed with 28 atoms in its primitive cell. On its own mesh of k-points, that structure's gap is 1.6 eV in r²SCAN.", "No moments survive from a start with parallel spins.", "The band gap is indirect, from K to Γ. The least direct gap lies at Γ.", "At its size, the gap in r²SCAN is typically 20 to 40% too narrow, by our tests, and can be under half the real one."]}, "run_times": {"relaxation_and_ground_state": ["The learned potential PET-MAD, first guess at the structure, which DFT may not use (14 atoms): 13 s on 4 vCPUs (AMD EPYC).", "r²SCAN single point, 2 runs (14 atoms): 13 s (36 k-points, spin-polarised) and 14 s (175 k-points) on 4 vCPUs (AMD EPYC).", "r²SCAN relaxation (14 atoms, 80 k-points, 4 steps): 8 s on 16 vCPUs (AMD EPYC).", "r²SCAN single point with band energies (14 atoms, 96 k-points, bands at 83 k-points): 13 s on 16 vCPUs (AMD EPYC).", "r²SCAN single point with band energies (14 atoms, 96 k-points, bands at 18 k-points): 11 s on 4 vCPUs (AMD EPYC).", "Together these used 9.0 vCPU-minutes."]}}